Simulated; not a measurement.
{"formula": "Y3Mg2VS8", "space_group": "R-3m", "property": "lattice thermal conductivity", "of": {"temperature_K": 300}, "method": {"name": "the phonons' Boltzmann equation with three-phonon, four-phonon and isotope scattering but none by spins, and wave-like tunnelling between branches, on forces from r²SCAN", "program": "The DFT code, phono3py 4.13 and FourPhonon 1.3, with our own scripts for the force constants", "known_error": "In our test of r²SCAN near 300 K on 44 crystals that are bonded in three dimensions, it lay typically 13% above single crystals' measured values and 50% above polycrystals', and one in ten was off by a factor of 2. None of those was a metal or a magnet, or held hydrogen."}, "notes": ["The crystal is taken as perfectly ordered, and any mixing of its elements on one kind of site, as in a solid solution, would usually lower the conductivity, and greatly if their masses differ widely.", "The conductivity is a mean over directions, for the perfect lattice as it is at 0 K, whether or not that survives to this temperature.", "The force constants were fitted to the forces in 46 randomly displaced supercells, with Born charges found by perturbation theory with PBEsol+U, on the crystal as relaxed in that, with a U of 2.4 eV on V.", "The strongest bonds set the cubic forces' share, which says little of a loosely held atom.", "The carriers' medians are weighted by the heat that each mode carries, and that of the free path needn't be the product of the other two. These medians follow whichever modes still carry the heat, so more scattering can raise them.", "Branches are counted from the lowest at each wavevector.", "The phonons' mesh has 729 wavevectors, and a listed mode's share of the heat is that of all its equivalent wavevectors together. The modes nearest Γ also stand for the longer waves that the mesh misses, so their shares, and those of the lowest frequencies, depend on the mesh.", "Tunnelling between branches is in the conductivity, and is left out of the shares of the heat and of the medians.", "An element's sites are numbered in the order in which the structure lists them.", "The heat capacity and the diffusivity too are the vibrations' alone.", "Wavevectors q are in the reciprocal axes of the conventional cell.", "The remaining notes are on the crystal's structure and ground state.", "r²SCAN can choose the wrong magnetic order, or give one to a crystal that really has none."], "caution": "The crystal's structure or ground state is in some doubt; see the notes after the results.", "values": {"conductivity_W_per_m_K": 5.5, "conductivity_by_axis_W_per_m_K": {"a": 5.6, "b": 5.6, "c": 5.2}, "isotopically_pure_conductivity_W_per_m_K": 5.5, "conductivity_in_100_nm_grains_W_per_m_K": 3.0, "conductivity_by_axis_within_one_100_nm_grain_W_per_m_K": {"a": 3.1, "b": 3.1, "c": 2.7}, "frequency_below_which_heat_is_carried_in_100_nm_grains_cm-1": {"50%": 58, "90%": 150}, "percent_of_heat_by_the_lowest_three_branches_in_100_nm_grains": 66, "lattice_thermal_diffusivity_mm2_per_s": 3.4, "isochoric_heat_capacity_MJ_per_m3_K": 1.62, "heat_carriers": {"median_free_path_nm": 100, "median_speed_km_per_s": 2.8, "median_lifetime_ps": 28, "percent_of_heat_capacity_that_carries_half_the_heat": 0.54}, "frequency_below_which_heat_is_carried_cm-1": {"50%": 44, "90%": 104}, "percent_of_heat_by_frequency_cm-1": {"0 to 20": 12, "20 to 40": 33, "40 to 60": 27, "60 to 80": 12, "80 to 100": 6, "100 to 120": 3, "120 to 140": 2, "140 to 160": 1, "over 160": 5}, "percent_of_heat_by_branch": {"1": 23, "2": 37, "3": 20, "4": 3, "5": 1, "6": 6, "7 to 42": 10}, "modes_that_carry_the_most_heat": [{"branch": 3, "at": "q = (1/9, 0, 0)", "equivalent_wavevectors": 6, "frequency_cm-1": 32, "speed_km_per_s": 5.8, "lifetime_ps": 53, "percent_of_heat": 6.1}, {"branch": 2, "at": "q = (1/9, 0, 0)", "equivalent_wavevectors": 6, "frequency_cm-1": 16, "speed_km_per_s": 3.0, "lifetime_ps": 160, "percent_of_heat": 4.9}, {"branch": 2, "at": "q = (1/9, 0, 1/3)", "equivalent_wavevectors": 6, "frequency_cm-1": 27, "speed_km_per_s": 3.2, "lifetime_ps": 110, "percent_of_heat": 3.8}, {"branch": 1, "at": "q = (1/9, 0, 0)", "equivalent_wavevectors": 6, "frequency_cm-1": 15, "speed_km_per_s": 2.8, "lifetime_ps": 140, "percent_of_heat": 3.7}, {"branch": 3, "at": "q = (0, 0, 1/3)", "equivalent_wavevectors": 2, "frequency_cm-1": 36, "speed_km_per_s": 5.9, "lifetime_ps": 60, "percent_of_heat": 2.9}, {"branch": 1, "at": "q = (0, 1/9, 1/3)", "equivalent_wavevectors": 6, "frequency_cm-1": 25, "speed_km_per_s": 3.0, "lifetime_ps": 100, "percent_of_heat": 2.9}, {"branch": 2, "at": "q = (0, 1/9, 1/3)", "equivalent_wavevectors": 6, "frequency_cm-1": 26, "speed_km_per_s": 3.3, "lifetime_ps": 82, "percent_of_heat": 2.8}, {"branch": 3, "at": "q = (1/9, 0, 1/3)", "equivalent_wavevectors": 6, "frequency_cm-1": 46, "speed_km_per_s": 5.4, "lifetime_ps": 28, "percent_of_heat": 2.6}], "heat_capacity_weighted_anharmonic_linewidth_percent_of_frequency": 2.0, "cubic_forces_at_classical_thermal_displacements_percent_of_harmonic": 19, "four_phonon_percent_of_heat_carrying_phonons_scattering": 7, "tunnelling_percent_of_conductivity": 5}, "structure": {"cell": {"a": 7.77, "c": 18.723}, "sites": [["Y", "9d", 0.5, 0, 0.5], ["Mg", "6c", 0, 0, 0.3749], ["V", "3a", 0, 0, 0], ["S", "6c", 0, 0, 0.2457], ["S", "18h", 0.1541, 0.8459, 0.0778]], "relaxed_in": "r²SCAN", "starting_structure": "a calculated one from the Materials Project"}, "ground_state": {"method": "r²SCAN", "program": "dft", "energy_above_hull_meV_per_atom": 58, "magnetic_order": "antiferromagnetic"}, "notes_on_the_results": {"notes": ["The forces are those of the antiferromagnetic state that was calculated, at 0 K. Its spins then have less symmetry than the crystal, so the fit averages the force constants over their domains, and misses the harmonic forces by 1.7%. Heat that the spins carry is left out, and so is their scattering of phonons. That scattering would lower the lattice's part, above all where the spins are disordered. In our test at 300 K, MnF₂, MnO and MnTe, and NiO and Fe₂O₃ with a U, came out at 0.7 to 1.4 times their measured conductivities, but Cr₂O₃ at 3.4 times.", "The conductivity would be 7% higher without four-phonon scattering, and unchanged in the relaxation-time approximation.", "Our own correction for the longest sound waves, which phono3py's mesh samples poorly, gives 14% of the conductivity.", "The grains' walls are taken to scatter every phonon. The conductivity in grains includes 0.28 W/(m K) of tunnelling, which was calculated again with the walls' scattering added to the modes' widths. The values by axis within one grain include tunnelling.", "Tunnelling isn't calculated again for the mean values without four-phonon scattering and with one isotope of each element, but is held at 0.28 W/(m K).", "By the fitted force constants, the lowest optical mode at Γ is 65 cm⁻¹, moving the atoms mostly perpendicular to c, with 78% of its kinetic energy on Y and 22% on S (22% on S2); and the lowest mode of the waves that double the cell, at q = (0, 0, 3/2), is 50 cm⁻¹, moving the atoms mostly perpendicular to c, with 64% of its kinetic energy on Y and 33% on S (17% on S2 and 16% on S1). A mode can be low because its atoms are heavy, so these shares needn't show which atom is held most loosely.", "A separate calculation of its harmonic spectrum, by frozen waves, found no imaginary mode at its own wavevectors.", "The remaining notes are on the crystal's structure and ground state.", "In its magnetic order, a distortion strains the crystal by up to 0.3% and shifts atoms by up to 0.02 Å, which is averaged out in the structure that is given.", "Without a U, the gap in r²SCAN of a compound with moments on an open d shell can be several times too narrow."]}, "run_times": {"this_property": ["Drawing of randomly displaced supercells: 2 s on 4 vCPUs (Intel Xeon).", "r²SCAN single point, 50 runs (spin-polarised): from 56 s (84 atoms, 4 k-points) to 10 min (84 atoms, 18 k-points) on 16 vCPUs, summing to 2.8 h.", "PBEsol+U single point, 2 runs (28 atoms, 18 k-points, spin-polarised): 37 s each on 4 vCPUs (Intel Xeon).", "PBEsol+U single point (28 atoms, 75 k-points, spin-polarised): 20 s on 16 vCPUs (AMD EPYC).", "PBEsol+U search for the lowest filling of the orbitals (28 atoms, 4 k-points, spin-polarised, light settings): 2.0 min on 4 vCPUs (AMD EPYC).", "PBEsol+U relaxation (28 atoms, 18 k-points, spin-polarised, 5 steps): 15 s on 16 vCPUs (AMD EPYC).", "PBEsol+U single point with band energies, 3 runs (28 atoms, 75 k-points, spin-polarised): from 26 s (bands at 11 k-points) to 37 s (bands at 32 k-points) on 16 vCPUs, summing to 1.7 min.", "PBEsol+U DFPT permittivity and Born charges with their ground state (28 atoms, 36 k-points, further k-points of its own for the field's response, spin-polarised): 7.5 min on 16 vCPUs (AMD EPYC).", "phono3py and FourPhonon, phonon Boltzmann transport with three-phonon scattering and randomly sampled four-phonon processes, after a fit of force constants to given forces (14 atoms, 729 three-phonon q-points): 5.0 min on 16 vCPUs (Intel Xeon).", "Together these used 50 vCPU-hours."]}}